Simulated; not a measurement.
{"formula": "TeSe3O", "space_group": "P1", "property": "relaxed structure and formation energy", "method": {"name": "r²SCAN+rVV10", "program": "dft", "known_error": "On compounds with a large volume per atom in our tests, it missed measured formation enthalpies by 0.06 eV per atom and volumes by 1.7% on average. Its competing phases and elements may have used any of our builds. Put on one zero, their energies agreed within 0.13 meV per atom in nine of ten, but about one magnetic run in fifty ended in another state."}, "notes": ["The values with spin–orbit coupling rest on a further run, with no atom moved. All the others leave it out.", "The hull is built from a list of measured and predicted phases of these elements, in the same method. Most of those were relaxed by a learned potential and then loosely by DFT, which in a few left the potential's cell as it was.", "A label such as Te1 counts that element's sites, in the structure's order.", "Our list of phases has no other structure of this formula, so none was compared.", "The gap in r²SCAN+rVV10 is typically 20 to 30% too narrow, by our tests.", "With spin–orbit coupling a gap in r²SCAN+rVV10 is usually too narrow, so it needn't be nearer the real one than the gap without."], "values": {"formation_energy_eV_per_atom": -0.229, "energy_above_hull_meV_per_atom": 111, "cohesive_energy_eV_per_atom": 2.92, "band_gap_eV": 1.36, "gap_is_direct": false, "least_direct_gap_eV": 1.6, "density_g_per_cm3": 4.94, "volume_Å3_per_atom": 25.56, "magnetic_order": "none", "formation_energy_with_spin_orbit_eV_per_atom": -0.222, "band_gap_with_spin_orbit_eV": 1.24, "least_direct_gap_with_spin_orbit_eV": 1.5, "dimensions_of_bonding": 3, "is_polar": true, "nearest_neighbours_Å": {"Te–O": 1.88, "Se–Se": 2.32, "Te–Se": 2.53}, "neighbours": {"Te1": "1 O at 1.99 Å and 2 Se at 2.53 and 2.66 Å [TeOSe₂ trigonal pyramid]", "Te2": "3 O (1 at 1.88, 1 at 1.97 and 1 at 2.49 Å, the nearest two 88° apart) and 2 Se at 2.78 and 2.80 Å", "Se1, Se3 and Se5": "2 Se at 2.32 to 2.37 Å (101 to 107° apart)", "Se2 and Se6": "1 Se at 2.32 to 2.36 Å and 1 Te at 2.66 to 2.80 Å (Se–Se–Te 97 to 105°)", "Se4": "2 Te at 2.53 and 2.78 Å (103° apart)", "O1": "2 Te at 1.97 and 1.99 Å (118° apart)", "O2": "3 Te (1 at 1.88, 1 at 2.49 and 1 at 2.51 Å)"}, "lowest_mixture_of_other_formulas": [{"formula": "Se", "share_of_atoms": 0.4}, {"formula": "TeO2", "space_group": "P4_32_12", "share_of_atoms": 0.3, "formation_energy_eV_per_atom": -1.121, "structure_is_from": "the Materials Project"}, {"formula": "TeSe2", "space_group": "C2", "share_of_atoms": 0.3, "formation_energy_eV_per_atom": -0.014, "structure_is_from": "the Materials Project"}], "energy_above_that_mixture_meV_per_atom": 111}, "structure": {"cell": {"a": 4.292, "b": 6.213, "c": 9.954, "alpha": 101.27, "beta": 98.02, "gamma": 95.71}, "sites": [["Te", "1a", 0, 0, 0], ["Te", "1a", 0.3267, 0.5529, 0.8576], ["Se", "1a", 0.1193, 0.5622, 0.3597], ["Se", "1a", 0.2708, 0.9002, 0.7171], ["Se", "1a", 0.2645, 0.2219, 0.4055], ["Se", "1a", 0.4219, 0.3339, 0.0748], ["Se", "1a", 0.8498, 0.7148, 0.5411], ["Se", "1a", 0.8767, 0.9728, 0.251], ["O", "1a", 0.3326, 0.8015, 0.0154], ["O", "1a", 0.7718, 0.6078, 0.887]], "relaxed_in": "r²SCAN+rVV10", "before_relaxation": {"source": "a calculated one from the Alexandria database", "space_group": "P1", "cell": {"a": 4.396, "b": 6.551, "c": 10.448, "alpha": 101.4, "beta": 96.95, "gamma": 94.82}, "sites": [["Te", "1a", 0, 0, 0], ["Te", "1a", 0.3129, 0.5647, 0.8468], ["Se", "1a", 0.1173, 0.5607, 0.3524], ["Se", "1a", 0.2451, 0.8689, 0.7022], ["Se", "1a", 0.2731, 0.2281, 0.3801], ["Se", "1a", 0.405, 0.3071, 0.0554], ["Se", "1a", 0.8477, 0.6958, 0.5305], ["Se", "1a", 0.8997, 0.9787, 0.2482], ["O", "1a", 0.3151, 0.7914, 0.0043], ["O", "1a", 0.7455, 0.5994, 0.87]]}}, "notes_on_the_results": {"notes": ["DFT reaches this structure both by itself and after a learned potential has taken the relaxation's first steps. No distortion of lower symmetry was looked for, except any that an order of spins or orbitals brings, so the crystal may be unstable against one.", "Through its 2 Se and 1 O, Te1 shares corners with 2 Te (Te–O/Se–Te 103 to 118°). Through its 2 Se and 3 O, Te2 shares corners with 4 Te (Te–O/Se–Te 103 to 159°).", "The strongest bonds, judged by their lengths, form a three-dimensional network, which would be layers without the Te–O bonds of 2.49 Å or more.", "The formation energy is relative to trigonal Te, trigonal Se and O₂ molecules.", "No moments survive from a start with parallel spins.", "The band gap is indirect, from the zone-boundary point k = (0.5, −0.5, 0) to a point near k = (0.18, 0.48, −0.35). The least direct gap lies at a point near k = (−0.5, 0.35, 0.17). Here k is in the reciprocal axes of the conventional cell."]}, "run_times": {"relaxation_and_ground_state": ["The learned potential PET-MAD, first guess at the structure, which DFT may not use (10 atoms): 15 s on 4 vCPUs (AMD EPYC).", "r²SCAN+rVV10 single point, 4 runs (10 atoms): from 13 s (30 k-points) to 53 s (36 k-points, spin-polarised) on 4 vCPUs, summing to 2.2 min.", "r²SCAN+rVV10 relaxation, 2 runs (10 atoms): 27 s (24 k-points, 11 steps) and 69 s (36 k-points, 13 steps) on 4 vCPUs.", "r²SCAN+rVV10 relaxation (10 atoms, 30 k-points, 7 steps): 8 s on 16 vCPUs (AMD EPYC).", "r²SCAN+rVV10 single point with band energies, 3 runs (10 atoms, 40 k-points): from 18 s (bands at 45 k-points) to 71 s (bands at 97 k-points) on 4 vCPUs, summing to 2.0 min.", "r²SCAN+rVV10+SOC single point with band energies (10 atoms, 30 k-points, bands at 16 k-points): 3 s on one H100 GPU.", "r²SCAN+rVV10+SOC single point with band energies (10 atoms, 30 k-points, with a search for the band edges over many further k-points): 14 s on 16 vCPUs (AMD EPYC).", "Together these used 30 vCPU-minutes and 3 s of an H100."]}}